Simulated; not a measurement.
{"formula": "NbV2S6", "space_group": "C2/m", "property": "relaxed structure and formation energy", "method": {"name": "r²SCAN+rVV10", "program": "dft", "known_error": "On layered crystals in our tests, it missed measured formation enthalpies by 0.08 eV per atom and volumes by 1.9% on average. Its competing phases and elements may have used any of our builds. Put on one zero, their energies agreed within 0.13 meV per atom in nine of ten, but about one magnetic run in fifty ended in another state."}, "notes": ["A learned potential took the relaxation's first steps, and DFT finished it. No distortion of lower symmetry was looked for, except any that an order of spins or orbitals brings, so the crystal may be unstable against one.", "The hull is built from a list of measured and predicted phases of these elements, in the same method. Most of those were relaxed by a learned potential and then loosely by DFT, which in a few left the potential's cell as it was.", "In our tests the cohesive energies of 22 transition metals missed by 0.4 eV per atom on average, and a compound carries its elements' errors in proportion.", "The states at the Fermi level are averaged over about 0.1 eV.", "A label such as S1 counts that element's sites, in the structure's order.", "The formation energy is relative to bcc Nb, bcc V and orthorhombic S₈.", "Our list of phases has no other structure of this formula, so none was compared.", "Without a U, r²SCAN+rVV10 can turn an insulating sulfide or selenide with moments into a metal, as r²SCAN did GaV₄S₈ in our tests, though most such metals had no gap in HSE06 either.", "r²SCAN+rVV10 can give a metal moments that are too large, or that the real one lacks, and can choose the wrong order."], "caution": "Some of these results are doubtful; see the notes after them.", "structure": {"cell": {"a": 15.25, "b": 3.324, "c": 7.113, "beta": 108.57}, "sites": [["Nb", "2a", 0, 0, 0], ["V", "4i", 0.3257, 0, 0.6584], ["S", "4i", 0.1689, 0, 0.0959], ["S", "4i", 0.1672, 0, 0.5756], ["S", "4i", 0.4958, 0, 0.7448]], "relaxed_in": "r²SCAN+rVV10", "before_relaxation": {"source": "a calculated one from the Alexandria database", "space_group": "C2/m", "cell": {"a": 16.165, "b": 3.267, "c": 7.561, "beta": 114.42}, "sites": [["Nb", "2a", 0, 0, 0], ["V", "4i", 0.3274, 0, 0.6577], ["S", "4i", 0.1662, 0, 0.1066], ["S", "4i", 0.1718, 0, 0.5683], ["S", "4i", 0.4908, 0, 0.7485]]}}, "values": {"formation_energy_eV_per_atom": -1.083, "energy_above_hull_meV_per_atom": 56, "cohesive_energy_eV_per_atom": 4.98, "band_gap_eV": 0.0, "states_at_fermi_level_per_eV_per_atom": 0.44, "unenhanced_sommerfeld_coefficient_mJ_per_K2_per_mol_of_atoms": 1.03, "density_g_per_cm3": 3.76, "volume_Å3_per_atom": 18.99, "magnetic_order": "ferromagnetic", "kind_of_order_is_decided_in_this_method": false, "net_moment_μB_per_formula_unit": 2.59, "dimensions_of_bonding": 2, "is_polar": false, "nearest_neighbours_Å": {"V–S": 2.3, "Nb–S": 2.45}, "neighbours": {"Nb": "6 S at 2.45 Å [NbS₆ octahedron, angles 86 to 94°]", "V": "6 S at 2.30 to 2.47 Å and 2 V at 3.14 Å [VS₆ octahedron, angles 84 to 96°]", "S1": "2 V at 2.39 Å and 1 Nb at 2.45 Å", "S2": "3 V (1 at 2.30 and 2 at 2.38 Å)", "S3": "2 Nb at 2.45 Å and 1 V at 2.47 Å"}, "shortest_distances_of_other_pairs_Å": {"Nb–Nb": 3.32, "Nb–V": 3.41}, "lowest_mixture_of_other_formulas": [{"formula": "NbVS5", "space_group": "P2_1/m", "share_of_atoms": 0.518, "formation_energy_eV_per_atom": -1.025, "structure_is_by_analogy": true}, {"formula": "V5S8", "space_group": "C2/m", "share_of_atoms": 0.361, "formation_energy_eV_per_atom": -1.218, "structure_is_from": "the Materials Project"}, {"formula": "Nb4VS8", "space_group": "P6_3/mmc", "share_of_atoms": 0.12, "formation_energy_eV_per_atom": -1.393, "structure_is_from": "the Materials Project"}], "energy_above_that_mixture_meV_per_atom": 56, "lower_form_from_the_search_of_magnetic_orders": {"space_group": "P-1", "cell": {"a": 6.728, "b": 7.833, "c": 7.861, "alpha": 68.52, "beta": 77.85, "gamma": 64.89}, "sites": [["Nb", "2i", 0.2366, 0.0321, 0.4922], ["V", "2i", 0.0664, 0.6558, 0.8492], ["V", "2i", 0.3983, 0.351, 0.1414], ["S", "2i", 0.0402, 0.5871, 0.1631], ["S", "2i", 0.129, 0.7459, 0.5079], ["S", "2i", 0.2261, 0.8886, 0.8276], ["S", "2i", 0.2896, 0.0888, 0.1637], ["S", "2i", 0.3816, 0.2553, 0.4892], ["S", "2i", 0.4496, 0.4281, 0.8351]]}}, "notes_on_the_results": {"notes": ["Through its 6 S, Nb shares edges with 2 Nb and 4 V. Through its 6 S, V shares edges with 2 Nb and 4 V.", "The strongest bonds, judged by their lengths, form layers, and the shortest contact between those is S–S at 3.52 Å.", "The search of magnetic orders also led to another form, with space group P-1 and 19.35 Å³ per atom, which is 10 meV per atom lower, and which the energy above the hull doesn't count. That form is ferromagnetic, with moments of up to 1.30 μB within atomic spheres.", "Neighbours in that form: Nb has 6 S at 2.33 to 2.59 Å [NbS₆ octahedron, uneven bonds, angles 79 to 96°]. V1 and V2 have 6 S at 2.25 to 2.55 Å and 3 V at 3.02 to 3.15 Å [VS₆ octahedron, uneven bonds, angles 81 to 99°]. S1 has 3 V (1 at 2.31, 1 at 2.34 and 1 at 2.35 Å). S2 and S5 have 2 Nb at 2.33 to 2.59 Å and 1 V at 2.50 to 2.55 Å. S3 and S4 have 2 V at 2.37 to 2.42 Å and 1 Nb at 2.43 to 2.46 Å. S6 has 3 V (1 at 2.25, 1 at 2.43 and 1 at 2.44 Å). The shortest Nb–V distance is 3.26 Å and Nb–Nb 3.38 Å.", "In that form the strongest bonds, judged by their lengths, form layers, and the shortest contact between those is S–S at 3.53 Å.", "The other values and the later notes are of the crystal, and not of that form.", "The magnetic order is undecided, since the lowest states are too close to rank with confidence."]}, "run_times": {"relaxation_and_ground_state": ["The learned potential PET-OMat, first guess at the structure, which DFT may not use (9 atoms): 9 s on 4 vCPUs (Intel Xeon).", "r²SCAN+rVV10 single point (9 atoms, 60 k-points, spin-polarised): 13 s on 4 vCPUs (AMD EPYC).", "r²SCAN+rVV10 single point, 23 runs: from 6 s (9 atoms, 288 k-points, light settings) to 49 s (36 atoms, 96 k-points, spin-polarised, light settings) on 16 vCPUs (AMD EPYC), summing to 6.3 min.", "r²SCAN+rVV10 relaxation, 11 runs (spin-polarised): from 20 s (9 atoms, 525 k-points, 3 steps) to 7.2 min (36 atoms, 75 k-points, 13 steps) on 16 vCPUs (AMD EPYC), summing to 19 min.", "r²SCAN+rVV10 single point with band energies (9 atoms, 768 k-points, bands at 386 k-points, spin-polarised): 24 s on 16 vCPUs (AMD EPYC).", "Together these used 6.9 vCPU-hours."]}}